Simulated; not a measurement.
{"formula": "HfZrO4", "space_group": "P2_1", "property": "a dopant's or impurity's charge states, levels and formation energy", "of": {"defect": "Na on Hf's site"}, "series": ["Guests on Hf's site in HfZrO4 (P2_1)", "Na on Hf's site in different crystals"], "results": {"r²SCAN": {"method": {"name": "r²SCAN supercell at one k-point, searched from several starting structures in PBEsol, corrected for its size, and set against HSE06's band edges, with the energies of the states that are stable or nearly so from a larger supercell of 192 atoms", "program": "VASP 6.6.1 for the supercells and the alignment of the band edges, and our DFT code for the host's permittivities, gap in HSE06 and competing phases, with our own scripts for the search, the relaxations and the size correction", "known_error": "As it's run here, against 16 measured levels of s and p elements on a site (12 in Si or Ge), this method was 0.09 eV off on average, or 7% of the gap (34% at worst), where guessing mid-gap is 31% off. That passed our mark. It gave no value for 2 more. The tests of the method as it's run here weren't blind: the calculation, and our rules for which values count, were refined after results on those cases had been seen, though nothing was fitted to them. Formation energies were checked only for 8 interstitial 3d metals in Si, and were 0.43 eV (16%) from measured ones on average, and mostly too low.", "formation_energies": "They are VASP's, all lowered by 0.11 eV, which is our DFT code's difference from it on single points at a charge of −3, each with its own elements. That is because VASP's PAW files here are lighter. At a charge of +2 the shifted energy still lies about 0.15 eV above our DFT code's."}, "values": {"host_band_gap_in_HSE06_eV": 5.71, "stable_charges": null, "transition_levels": [{"charges": "+2/+1", "above_valence_band_eV": null, "below_conduction_band_eV": null}, {"charges": "+1/0", "above_valence_band_eV": null, "below_conduction_band_eV": null}, {"charges": "0/-1", "above_valence_band_eV": 1.0, "below_conduction_band_eV": 4.71}, {"charges": "-1/-3", "above_valence_band_eV": 1.39, "below_conduction_band_eV": 4.31}], "formation_energy_with_fermi_level_at_valence_band_top_eV": {"+2": 3.11, "+1": null, "0": 4.91, "-1": 5.91, "-2": 7.43, "-3": 8.7}, "formation_energy_with_fermi_level_in_mid_gap_eV": 0.14, "growth_for_these_energies": {"favours_the_defect": "most", "chemical_potentials_from_elements_at_0_K_eV": {"Na": -2.29, "Hf": -9.21}, "in_equilibrium_with": ["the phases into which the crystal would decompose, in its place", "O₂ gas at 1000 K and 1 bar", "solid Na₂HfO₃ (structure by analogy)", "solid HfO₂ from the Materials Project"]}, "unpaired_electrons": {"+2": 1, "+1": 0, "0": 1, "-1": 0, "-3": 0}, "capture_of_a_carrier": {"charge_before": -1, "captures": "electron", "zero_phonon_line_eV": 4.19, "relaxation_energy_eV": 3.79, "mean_phonon_energy_meV": null, "huang_rhys_factor": null, "classical_barrier_to_nonradiative_capture_eV": 0.01, "emission_peak_if_radiative_eV": null, "emission_width_at_300_K_eV": null}}, "bader_charges": {"method": "Bader's partition of r²SCAN's density in our DFT code, on VASP's structures and spins, in units of e. They are usually much smaller than formal charges.", "by_the_cell's_charge": {"+2": {"guest": 0.87, "atom_that_it_replaces": 2.74, "nearest_neighbours": [{"element": "O", "count": 6, "mean_charge": -1.04, "in_the_perfect_crystal": -1.36}]}, "0": {"guest": 0.87, "atom_that_it_replaces": 2.74, "nearest_neighbours": [{"element": "O", "count": 7, "mean_charge": -1.1, "in_the_perfect_crystal": -1.36}]}, "−1": {"guest": 0.87, "atom_that_it_replaces": 2.74, "nearest_neighbours": [{"element": "O", "count": 7, "mean_charge": -1.17, "in_the_perfect_crystal": -1.36}]}, "−3": {"guest": 0.87, "atom_that_it_replaces": 2.74, "nearest_neighbours": [{"element": "O", "count": 7, "mean_charge": -1.33, "in_the_perfect_crystal": -1.36}]}}}, "second_code": {"method": "Our DFT code repeated the stable states in r²SCAN as single points on VASP's structures and spins, with its own PAW files and its own energies of the elements. It then searched each for a lower electronic state, with the spin free and the atoms held. The structures, the band edges, any change in a larger supercell and any hydrogen-like estimate are taken from the first calculation, so those aren't checked.", "levels_above_valence_band": {"(0/−1)": {"VASP_eV": 1.0, "dft_eV": 1.03, "difference_as_percent_of_the_gap": 0.6}, "(−1/−3)": {"VASP_eV": 1.39, "dft_eV": 1.41, "difference_as_percent_of_the_gap": 0.3}}, "formation_energy_from_the_elements_in_mid_gap": {"VASP_eV": 7.17, "dft_eV": 7.06, "difference_as_percent": -1.5}, "search_by_charge": {"+2": "It found no state more than 0.05 eV lower.", "0": "It found no state more than 0.05 eV lower.", "−1": "It found no state more than 0.05 eV lower.", "−3": "It found no state more than 0.05 eV lower."}}, "g0w0": {"method": "Our DFT code ran G₀W₀ from r²SCAN, without spin–orbit coupling, on the host's own cell, with a k-mesh of 3×3×3, and on the defect's closed shells, with the supercell's 96 sites and one k-point. A closed shell's quasiparticle gives the level with the atoms held, and our own code corrects that for the cell's size, taking its charge as a point. VASP's energy of the relaxation that follows is added where an electron leaves, and subtracted where one arrives. A level that takes several electrons at once is the mean of its steps. These levels weren't converged in the cell's size or checked against measurements, and a d or f level can depend strongly on the functional from which G₀W₀ starts.", "host's_gap_eV": 6.01, "levels": {"(0/−1)": {"r²SCAN's_level_as_percent_of_HSE06's_gap": 17, "doubt": "Our DFT code warned of this quasiparticle, or it mixes several of r²SCAN's orbitals.", "G₀W₀'s_level_above_its_valence_band_eV": 0.56, "as_percent_of_its_gap": 9, "steps": [{"from_charge": -1, "to_charge": 0, "G₀W₀'s_level_with_the_atoms_held_eV": 0.14, "r²SCAN's_relaxation_energy_eV": 0.39, "change_in_a_larger_supercell_eV": 0.03}]}, "(−1/−3)": {"r²SCAN's_level_as_percent_of_HSE06's_gap": 24, "G₀W₀'s_level_above_its_valence_band_eV": 1.44, "as_percent_of_its_gap": 24, "steps": [{"from_charge": -1, "to_charge": -2, "G₀W₀'s_level_with_the_atoms_held_eV": 5.64, "r²SCAN's_relaxation_energy_eV": 3.79, "change_in_a_larger_supercell_eV": 0.07}, {"from_charge": -3, "to_charge": -2, "G₀W₀'s_level_with_the_atoms_held_eV": 0.49, "r²SCAN's_relaxation_energy_eV": 0.5, "change_in_a_larger_supercell_eV": -0.03}]}}}}, "HSE06": {"method": {"name": "HSE06 supercell at one k-point, with the atoms relaxed from where r²SCAN left them after a search in PBEsol, and also from where the other hybrid did, and corrected for its size, with r²SCAN's changes of energy in a larger supercell of 192 atoms", "program": "Our DFT code, after the semilocal runs in VASP 6.6.1, with our own scripts for the search, the relaxations and the size correction", "known_error": "As it's run here, against 18 measured levels of s and p elements on a site (13 in Si or Ge), this method was 0.08 eV off on average, or 9% of the gap (36% at worst), and mostly too high, where guessing mid-gap is 32% off. That passed our mark. The tests of the method as it's run here weren't blind: the calculation, and our rules for which values count, were refined after results on those cases had been seen, though nothing was fitted to them."}, "values": {"host_band_gap_eV": 5.74, "stable_charges": null, "transition_levels": [{"charges": "+2/0", "above_valence_band_eV": null, "below_conduction_band_eV": null}, {"charges": "0/-1", "above_valence_band_eV": 1.09, "below_conduction_band_eV": 4.65}, {"charges": "-1/-3", "above_valence_band_eV": 1.54, "below_conduction_band_eV": 4.2}]}}, "DD-RSH-CAM": {"method": {"name": "DD-RSH-CAM supercell at one k-point, with the atoms relaxed from where r²SCAN left them after a search in PBEsol, and also from where the other hybrid did, and corrected for its size, with r²SCAN's changes of energy in a larger supercell of 192 atoms", "program": "Our DFT code, after the semilocal runs in VASP 6.6.1, with our own scripts for the search, the relaxations and the size correction", "known_error": "As it's run here, against 16 measured levels of s and p elements on a site (13 in Si or Ge), this method was 0.10 eV off on average, or 10% of the gap (42% at worst), and mostly too high, where guessing mid-gap is 31% off. That passed our mark. It gave no value for 2 more. The tests of the method as it's run here weren't blind: the calculation, and our rules for which values count, were refined after results on those cases had been seen, though nothing was fitted to them."}, "values": {"host_band_gap_eV": 6.72, "stable_charges": null, "transition_levels": [{"charges": "+2/0", "above_valence_band_eV": null, "below_conduction_band_eV": null}, {"charges": "0/-1", "above_valence_band_eV": 1.79, "below_conduction_band_eV": 4.93}, {"charges": "-1/-3", "above_valence_band_eV": 2.23, "below_conduction_band_eV": 4.49}]}}}, "agreement": "This defect has no settled list of stable charges in r²SCAN, HSE06 or DD-RSH-CAM, so the functionals aren't compared on those, or on whether it has donor or acceptor levels. Of the levels that can be compared, (0/−1) differs most: r²SCAN, HSE06 and DD-RSH-CAM put it 18%, 19% and 27% of the way up their gaps, and differ by 9% of the gap. Levels that aren't settled in r²SCAN, HSE06 and DD-RSH-CAM are left out of this comparison, and may differ more. These results aren't independent: the hybrids start from r²SCAN's structures and spins, or from each other's, and try no other charge, and r²SCAN takes HSE06's band edges.", "formation_energy_from_the_elements_in_mid_gap": {"about": "The guest comes from its element at 0 K, and any atom that it replaces returns to its own, so no compound limits their chemical potentials. The Fermi level is in the middle of HSE06's gap, and each method has its own lowest charge there. The elements have r²SCAN's structures and magnetic orders in each method, but for weak moments and moves worth under 0.05 eV, and any change that r²SCAN found in a larger supercell is added in each. Unless it's noted otherwise, the r²SCAN and rev-vdW-DF2 values are VASP's, shifted by our DFT code's difference from it on single points in r²SCAN. The HSE06 value comes from the same code and supercells as its levels, with no dispersion forces. The rev-vdW-DF2 value comes from single points in VASP on r²SCAN's structures and spins, at each charge within 0.5 eV of the lowest in r²SCAN. HSE06's and rev-vdW-DF2's formation energies haven't been checked against measurements. HSE06's value rests on elemental Hf, and a hybrid is poorly suited to a metal with partly filled d bands.", "r²SCAN": {"program": "VASP, shifted towards our DFT code", "charge": -3, "energy_eV": 7.06}, "HSE06": {"program": "our DFT code", "charge": -3, "energy_eV": 7.21, "by_charge_with_fermi_level_at_valence_band_top_eV": {"0": 11.66, "−1": 12.75, "−3": 15.82}}, "rev-vdW-DF2": {"program": "VASP, shifted towards our DFT code", "charge": -3, "energy_eV": 6.61}, "agreement": {"on_the_sign": "they agree", "spread_eV": 0.6, "spread_as_percent_of_the_mean_size": 9}}, "explaining_quantities": {"about": "These are for the first supercell, and the charges that came out stable, except those whose energy is only an estimate. Each functional relaxes from the last one's structure, and stops once it's predicted to gain under 8 meV more (16 in r²SCAN, after its first step), so distances may be a few hundredths of an Å off its own minimum, or still the last one's. One k-point can split bonds that should be equal, by as much as 6% for a soft centre in a narrow gap, and so a splitting of that size doesn't show a real distortion. A guest's move off its site may be false too. Orbitals are Kohn–Sham ones at the supercell's one k-point, which misses the band edges, and count from that functional's own valence-band top with no correction for the cell's charge, so they aren't transition levels. The nearest atoms needn't all be bonded.", "host_band_edges_on_r²SCAN's_structure_with_the_mean_potentials_aligned": {"r²SCAN": {"valence_band_top_eV": 0.0, "conduction_band_bottom_eV": 4.57}, "HSE06": {"valence_band_top_eV": -0.73, "conduction_band_bottom_eV": 4.98}}, "host_static_permittivity_in_r²SCAN_principal_values": [20.5, 24.6, 25.8], "r²SCAN": {"moments_and_shares": "within VASP's atomic spheres", "nearest_atoms_of_the_replaced_atom_Å": {"O": [2.03, 2.11, 2.13, 2.13, 2.14, 2.23, 2.25]}, "by_charge": {"+2": {"is_settled": false, "nearest_atoms_Å": {"O": [2.15, 2.16, 2.18, 2.19, 2.21, 2.22], "Hf": [3.14]}, "guest_off_its_site_Å": 0.33, "largest_move_of_a_host_atom_Å": 1.52, "the_cell's_moment_μB": 1, "moment_on_the_guest_μB": 0.0, "highest_filled_orbital": {"eV": -0.05, "percent_on_the_guest": 0}, "lowest_empty_orbital": {"eV": 0.77, "percent_on_the_guest": 0}}, "0": {"is_settled": false, "nearest_atoms_Å": {"O": [2.09, 2.1, 2.2, 2.3, 2.34, 2.36, 2.41]}, "guest_off_its_site_Å": 0.27, "largest_move_of_a_host_atom_Å": 0.99, "the_cell's_moment_μB": 1, "moment_on_the_guest_μB": 0.0, "highest_filled_orbital": {"eV": 0.0, "percent_on_the_guest": 0}, "lowest_empty_orbital": {"eV": 0.21, "percent_on_the_guest": 0}}, "-1": {"is_settled": false, "no_atom_moved_in_this_functional": true, "nearest_atoms_Å": {"O": [2.07, 2.1, 2.2, 2.3, 2.32, 2.42, 2.43]}, "guest_off_its_site_Å": 0.24, "largest_move_of_a_host_atom_Å": 0.87, "the_cell's_moment_μB": 0, "highest_filled_orbital": {"eV": 0.1, "percent_on_the_guest": 0}, "lowest_empty_orbital": {"eV": 3.82, "percent_on_the_guest": 0}}, "-3": {"is_settled": false, "no_atom_moved_in_this_functional": true, "nearest_atoms_Å": {"O": [2.18, 2.23, 2.29, 2.36, 2.36, 2.4, 2.46]}, "guest_off_its_site_Å": 0.06, "largest_move_of_a_host_atom_Å": 0.28, "the_cell's_moment_μB": 0, "highest_filled_orbital": {"eV": 0.09, "percent_on_the_guest": 0}, "lowest_empty_orbital": {"eV": 4.63, "percent_on_the_guest": 0}}}}, "HSE06": {"moments_and_shares": "Hirshfeld's and Voronoi's, in our DFT code", "nearest_atoms_of_the_replaced_atom_Å": {"O": [2.04, 2.12, 2.14, 2.14, 2.14, 2.23, 2.26]}, "by_charge": {"+2": {"is_settled": false, "nearest_atoms_Å": {"O": [2.14, 2.16, 2.18, 2.18, 2.23, 2.23], "Hf": [3.13]}, "guest_off_its_site_Å": 0.35, "largest_move_of_a_host_atom_Å": 1.55, "the_cell's_moment_μB": 1, "moment_on_the_guest_μB": 0.01, "highest_filled_orbital": {"eV": -0.05, "percent_on_the_guest": 0}, "lowest_empty_orbital": {"eV": 2.49, "percent_on_the_guest": 2}}, "0": {"is_settled": false, "nearest_atoms_Å": {"O": [2.07, 2.13, 2.2, 2.31, 2.35, 2.36, 2.41]}, "guest_off_its_site_Å": 0.31, "largest_move_of_a_host_atom_Å": 1.12, "the_cell's_moment_μB": 1, "moment_on_the_guest_μB": 0.01, "highest_filled_orbital": {"eV": -0.01, "percent_on_the_guest": 0}, "lowest_empty_orbital": {"eV": 1.96, "percent_on_the_guest": 2}}, "-1": {"is_settled": false, "nearest_atoms_Å": {"O": [2.07, 2.11, 2.22, 2.33, 2.34, 2.41, 2.43]}, "guest_off_its_site_Å": 0.24, "largest_move_of_a_host_atom_Å": 0.93, "the_cell's_moment_μB": 0, "highest_filled_orbital": {"eV": 0.11, "percent_on_the_guest": 1}, "lowest_empty_orbital": {"eV": 5.45, "percent_on_the_guest": 0}}, "-3": {"is_settled": false, "nearest_atoms_Å": {"O": [2.19, 2.24, 2.31, 2.36, 2.37, 2.41, 2.47]}, "guest_off_its_site_Å": 0.06, "largest_move_of_a_host_atom_Å": 0.28, "the_cell's_moment_μB": 0, "highest_filled_orbital": {"eV": 0.05, "percent_on_the_guest": 0}, "lowest_empty_orbital": {"eV": 5.82, "percent_on_the_guest": 0}}}}, "DD-RSH-CAM": {"moments_and_shares": "Hirshfeld's and Voronoi's, in our DFT code", "nearest_atoms_of_the_replaced_atom_Å": {"O": [2.04, 2.11, 2.12, 2.12, 2.15, 2.24, 2.3]}, "by_charge": {"+3": {"is_settled": false, "nearest_atoms_Å": {"O": [2.07, 2.09, 2.11, 2.13, 2.2, 2.21, 2.89]}, "guest_off_its_site_Å": 0.64, "largest_move_of_a_host_atom_Å": 1.47, "the_cell's_moment_μB": 0, "highest_filled_orbital": {"eV": -0.03, "percent_on_the_guest": 0}, "lowest_empty_orbital": {"eV": 2.27, "percent_on_the_guest": 1}}, "+2": {"is_settled": false, "nearest_atoms_Å": {"O": [2.13, 2.16, 2.19, 2.19, 2.23, 2.24], "Hf": [3.13]}, "guest_off_its_site_Å": 0.37, "largest_move_of_a_host_atom_Å": 1.54, "the_cell's_moment_μB": 1, "moment_on_the_guest_μB": 0.01, "highest_filled_orbital": {"eV": -0.05, "percent_on_the_guest": 0}, "lowest_empty_orbital": {"eV": 3.92, "percent_on_the_guest": 2}}, "0": {"is_settled": false, "nearest_atoms_Å": {"O": [2.07, 2.11, 2.18, 2.33, 2.35, 2.39, 2.39]}, "guest_off_its_site_Å": 0.32, "largest_move_of_a_host_atom_Å": 1.15, "the_cell's_moment_μB": 1, "moment_on_the_guest_μB": 0.01, "highest_filled_orbital": {"eV": 0.0, "percent_on_the_guest": 0}, "lowest_empty_orbital": {"eV": 3.38, "percent_on_the_guest": 2}}, "-1": {"is_settled": false, "nearest_atoms_Å": {"O": [2.06, 2.12, 2.22, 2.33, 2.37, 2.4, 2.45]}, "guest_off_its_site_Å": 0.24, "largest_move_of_a_host_atom_Å": 0.99, "the_cell's_moment_μB": 0, "highest_filled_orbital": {"eV": 0.05, "percent_on_the_guest": 0}, "lowest_empty_orbital": {"eV": 6.53, "percent_on_the_guest": 0}}, "-3": {"is_settled": false, "nearest_atoms_Å": {"O": [2.19, 2.24, 2.33, 2.34, 2.38, 2.4, 2.51]}, "guest_off_its_site_Å": 0.06, "largest_move_of_a_host_atom_Å": 0.28, "the_cell's_moment_μB": 0, "highest_filled_orbital": {"eV": 0.05, "percent_on_the_guest": 0}, "lowest_empty_orbital": {"eV": 6.82, "percent_on_the_guest": 0}}}}}, "structure": {"host": {"relaxed_in": "r²SCAN", "relaxed_by": "our DFT code", "cell": {"a": 5.051, "b": 5.078, "c": 5.266, "beta": 90.03}, "sites": [["Hf", "2a", 0.2324, 0, 0.032], ["Zr", "2a", 0.234, 0.501, 0.4687], ["O", "2a", 0.0368, 0.2497, 0.7328], ["O", "2a", 0.0386, 0.7501, 0.7708], ["O", "2a", 0.428, 0.1385, 0.3663], ["O", "2a", 0.4337, 0.6431, 0.1328]], "starting_structure": "an ordered model of a disordered alloy, made by putting other elements into a structure from the Materials Project or the Crystallography Open Database and relaxing it with the learned potential PET-OMat"}, "defect_in_r²SCAN": {"supercell_vectors_Å": [[-0.005, 0.0, 10.532], [10.099, 0.0, 5.265], [-0.002, 10.155, 5.266]], "the_16_nearest_atoms_from_the_guest_by_charge_Å": {"+2, not settled": [["O", -0.71, -1.44, -1.43], ["O", -1.15, 1.29, 1.3], ["O", -0.94, -1.45, 1.34], ["O", -0.78, 1.27, -1.6], ["O", 2.1, 0.37, -0.58], ["O", 2.11, -0.61, 0.36], ["Hf", -1.99, 2.42, -0.25], ["O", 1.45, 0.78, 2.75], ["O", -3.05, 0.64, -0.78], ["Zr", -2.04, -0.09, -2.55], ["Hf", -1.96, -2.6, -0.29], ["Zr", -2.01, -0.09, 2.65], ["O", 1.32, 3.09, 0.67], ["O", 2.05, -1.94, -2.01], ["Zr", 0.2, 2.56, 2.45], ["Zr", 0.21, -2.69, 2.48]], "0, not settled": [["O", -0.88, -1.21, -1.46], ["O", 1.81, 1.06, 0.17], ["O", -1.25, -1.2, 1.35], ["O", 1.4, 0.99, 1.53], ["O", -1.24, 1.53, 1.25], ["O", -0.86, 1.51, -1.6], ["O", 1.24, -1.96, 0.65], ["Hf", -2.1, -2.37, -0.27], ["O", 1.91, -1.61, -1.97], ["Zr", 0.21, -2.37, 2.32], ["Zr", -2.1, 0.15, -2.57], ["O", -3.13, 0.88, -0.77], ["Zr", -2.1, 0.16, 2.66], ["Hf", -2.08, 2.66, -0.26], ["Zr", 0.12, 2.79, 2.37], ["O", 1.22, 0.86, -3.35]], "-1, not settled": [["O", 1.8, 1.03, 0.02], ["O", -0.88, -1.21, -1.47], ["O", -1.27, -1.23, 1.32], ["O", 1.43, 1.01, 1.48], ["O", -1.29, 1.51, 1.21], ["O", -0.91, 1.51, -1.65], ["O", 1.23, -2.01, 0.61], ["Hf", -2.12, -2.38, -0.3], ["O", 1.9, -1.65, -2.01], ["Zr", 0.2, -2.41, 2.29], ["Zr", -2.13, 0.13, -2.61], ["Zr", -2.12, 0.15, 2.62], ["O", -3.16, 0.87, -0.81], ["Hf", -2.11, 2.65, -0.3], ["Zr", 0.14, 2.74, 2.28], ["O", 1.2, 0.83, -3.39]], "-3, not settled": [["O", 1.78, 0.86, -0.93], ["O", -1.08, -1.28, -1.47], ["O", 1.04, 0.87, 1.85], ["O", -1.48, -1.31, 1.29], ["O", 1.04, -2.03, 0.61], ["O", -1.54, 1.41, 1.19], ["O", -1.16, 1.41, -1.65], ["O", 1.71, -1.81, -2.07], ["Zr", -0.03, -2.48, 2.27], ["Hf", -2.34, -2.46, -0.32], ["Zr", -0.02, 2.56, 2.28], ["Hf", -2.34, 2.55, -0.31], ["Zr", -2.34, 0.06, 2.6], ["Zr", -2.36, 0.04, -2.61], ["O", 1.03, 3.39, 0.56], ["O", -3.44, 0.78, -0.84]]}}}, "notes": {"on all the methods": ["Charges from +3 to −3 were calculated, in a supercell of 96 atoms whose images lie 10.5 Å apart. There, at one mean-value k-point, away from Γ, VASP relaxed 127 defect structures with PBEsol, and then, with r²SCAN, the best at each charge that the defect held. A relaxation stops, often at its first step in the second functional, once it is predicted to gain under 4 meV more in the first or 8 meV in the second (16 after its first step), and that gain is counted. One that runs out of steps may have up to 50 meV left. The size correction (after Kumagai and Oba) uses a static permittivity of 20 to 26 by axis. Of the structures in PBEsol, 44 began from random distortions, at charges of +2, 0, −1, −2 and −3, and 21 of these came to no usable end. Where PBEsol left other forms near the best there, the lowest few were relaxed in r²SCAN too. Last, three in PBEsol began from the best structure of a nearby charge. That stage found no clearly lower state that is counted.", "Only the nearest neighbours are listed, so longer bonds may be left out.", "Every value leaves out spin–orbit coupling, which in r²SCAN narrows the host's gap by 0.03 eV (1%).", "The host was relaxed with its symmetry kept. On a coarser k-mesh that both codes took, VASP's gap with the supercell's PAW files differs from our DFT code's in HSE06 by −0.027 eV (−0.5%), and in DD-RSH-CAM by −0.045 eV (−0.7%). The conduction-band bottom is set by our DFT code's gap, so depths below it from VASP's cells would change by as much against VASP's own.", "DD-RSH-CAM's share of exact exchange comes from the electronic permittivity in r²SCAN, and wasn't made self-consistent. Fitted to the screening in the random-phase approximation on r²SCAN's bands, its inverse range is 1.51 Å⁻¹.", "The search can still miss a lower structure. In 91 settled defects of a random sample, twelve further random starting structures at each charge that they held lowered the least energy at some Fermi level by over 0.1 eV in 11, in r²SCAN's first supercell. The median of those falls was 0.4 eV (17% of the gap), and the largest 1.9 eV. Counting unstable charges too, 27 of 424 states fell by over 0.1 eV. This record's values include no such further random structures.", "To scale any error here, 0.1 eV is 1.8% of this crystal's gap in HSE06. The tests and other runs of ours that the methods' notes cite mostly used earlier builds of the programs."], "on r²SCAN": ["Aligned by the mean electrostatic potential, HSE06's valence-band top lies 0.73 eV below r²SCAN's, and its conduction-band bottom 0.41 eV above r²SCAN's, whose gap is 4.57 eV with the supercell's settings. Unless it is said below, a deep level stays put while those edges move, so its depth changes by that edge's shift.", "With r²SCAN, VASP also relaxed the states that are stable or nearly so in a larger supercell, of 192 atoms whose images lie 14.3 Å apart, and corrected them likewise. That changed their energies by −0.03 eV at +2, −0.05 eV at +1, −0.06 eV at 0, −0.03 eV at −1, +0.04 eV at −2 and +0.01 eV at −3. The results include those changes, while the structures and the relaxation that follows a capture are the first cell's. Any other charge takes the change of the nearest one that was repeated. Counting from the valence-band top, the first cell alone gave (+2/0) at 0.92 eV; (0/−1) at 0.97 eV; (−1/−3) at 1.37 eV. Not all of that is settled.", "The level (−1/−3) takes more than one electron at once (negative U), and there the charge −2 lies 0.12 eV higher.", "At a charge of −3, it has 7 O at 2.18 to 2.46 Å, where Hf had 7 O at 2.03 to 2.25 Å. At a charge of −1, it has 7 O at 2.07 to 2.43 Å, where Hf had 7 O at 2.03 to 2.25 Å, and one O atom has moved 0.9 Å off its site, and two O have formed a bond of 1.51 Å. At a charge of 0, with one unpaired electron and 40% of the atoms' spin on one O, it has 7 O at 2.09 to 2.41 Å, where Hf had 7 O at 2.03 to 2.25 Å, and lies 0.3 Å off the site, and one O atom has moved 1.0 Å off its site, and two O have formed a bond of 1.42 Å. At a charge of +2, with one unpaired electron and 81% of the atoms' spin on two O, it has 6 O at 2.15 to 2.22 Å, where Hf had 7 O at 2.03 to 2.25 Å (of which 1 O is now 3.21 Å away), and lies 0.3 Å off the site, and one O atom has moved 1.5 Å off its site, and two O have formed a bond of 1.36 Å.", "These energies put the crystal 19 meV per atom above its competing phases of other formulas, which is within the functional's error, so it is taken as level with them, which narrows the chemical potentials' range or fixes them.", "At a charge of −1 the defect can capture an electron from the conduction-band bottom, which frees 4.19 eV. The atoms then move, by 5.3 amu^½ Å in mass-weighted distance, and give 3.79 eV to phonons, so the emission peaks at 0.40 eV. Of that relaxation, 0.28 eV is the correction for the cell's size, mostly for the ions' polarisation beyond it. The motion and its forces are only those within the cell. The two states' parabolas cross 0.01 eV up, which is the classical barrier to capture without light. Any error in HSE06's gap passes into these energies. This capture is at the level (−1/−2), 1.52 eV above the valence-band top and 4.19 eV below the conduction-band bottom. That isn't among the levels above, since the state at a charge of −2 misses being stable by 0.12 eV where it comes nearest. In that state, with one unpaired electron and 66% of the atoms' spin on one O, it has 7 O at 2.19 to 2.45 Å, where Hf had 7 O at 2.03 to 2.25 Å. With the atoms held, the captured electron's level lies near its band as the supercell's own run has that, which needn't be at the edge from which these energies count. So it may be mixed with that band's states, which would weaken the forces, and the phonons' energy, the Huang–Rhys factor and any emission's width aren't settled. By these energies so much of what the capture frees goes to phonons that it would hardly give light, so its peak is only for information. The electron is taken from its band's edge, though by this method it first traps itself in this crystal, by 0.38 eV, which would lower the zero-phonon line by as much. In our tests of an earlier version of this method in GaN, emission peaks were 0.15 to 0.9 eV too low, or 4 to 26% of its gap.", "The closed shell at a charge of +1 came out unstable beside a stable open one, from whose structure it may not have been started. So a lower form or spin of it may have been missed, and its energy and levels aren't settled.", "These numbers aren't settled, and are only for information. The charges that came out stable are +2, 0, −1 and −3. With the Fermi level at the valence-band top, the formation energy came out at 5.25 eV at a charge of +1. Counted from the valence-band top, the runs put the level (+2/0) at 0.90 eV.", "With the Fermi level at the valence-band top, the formation energy is 4.46 eV at a charge of +3. By these runs that charge is never stable, and in a larger cell the defect may not keep it.", "O₂ is taken as no richer than at 1000 K and 1 bar, and all else is at 0 K. With the Fermi level less than 2.81 eV below the conduction-band bottom its energy is below zero, so it would form until it had pushed the Fermi level back.", "Its structure at a charge of +1 isn't described here, and may differ by bonds that are broken or made. HSE06 often makes so wide a gap too narrow, by a few tenths of an eV or, in the widest, by over 2 eV, so levels may lie further from one edge or both than is given, and one just inside the true gap may be missed. The edges' error also passes into the formation energies of charged states, and of those with a shallow or localised carrier.", "At a charge of +2, some of the holes are in a bond between the host's own O atoms. In r²SCAN the lowest such bond that we found in the perfect crystal, calculated likewise, has its own level (+2/0) 0.51 eV above the valence-band top. The perfect crystal wasn't tried with several such bonds, which may attract each other, so a level at which a second one forms may still be the host's.", "The chemical potentials rest on energies at 0 K in r²SCAN, by our DFT code, of the elements, the host and any competing phases, each relaxed within its symmetry and searched for lower magnetic states in small cells. Those phases were picked from lists of known and predicted crystals by earlier calculations and learned potentials' estimates, so one may have been missed. Unmeasured cells that seem to be only the host with a little of the guest weren't counted.", "The potentials depend on a compound of which our lists have no measured structure. If it isn't really so stable, the defect would usually cost less.", "Between the charges +2 and 0 this Na's Bader charge changes by only 0.01 e, so the carriers that make that difference probably lie mostly on the host's atoms.", "Between the charges 0 and −1 this Na's Bader charge changes by only 0.01 e, so the carriers that make that difference probably lie mostly on the host's atoms.", "Between the charges −1 and −3 this Na's Bader charge changes by only 0.01 e, so the carriers that make that difference probably lie mostly on the host's atoms.", "This Na has no valence electron left to give once the defect's charge is −3, so at −1 the further holes are on the host's atoms."], "on HSE06": ["Our DFT code then relaxed the perfect cell and eight of the defect's structures in HSE06, on the same lattice. The perfect cell's atoms moved by up to 0.02 Å, which gained 0.13 eV, and the defect's structures were given the same moves beforehand. The valence-band top and the gap of 5.74 eV are HSE06's by our DFT code for the crystal's own cell, whose atoms were relaxed likewise, but on a k-mesh and with its symmetry kept. That widened the gap by 0.03 eV.", "The study in r²SCAN has these doubts. The closed shell at a charge of +1 came out unstable beside a stable open one, from whose structure it may not have been started. So a lower form or spin of it may have been missed, and its energy and levels aren't settled. The hybrid started only from its structures and what those became in the other hybrid, so a level beside a charge of +1 isn't settled here either.", "At each structure's end our DFT code searched for a lower electronic state, with the net spin free. The atoms were held in that search, so it can miss a state that is lower only once they have moved. At a charge of +3 the state that counts is that search's, with opposed moments and no net spin, and lies 0.26 eV below the state with no net spin from which the search began, which is part of its gain on relaxing.", "At a charge of +3 the defect was also relaxed from the structure and spin that it has in DD-RSH-CAM, which gave no clearly lower state that it holds tightly.", "With r²SCAN, VASP also relaxed the states that are stable or nearly so in a larger supercell, of 192 atoms whose images lie 14.3 Å apart, and corrected them likewise. That changed their energies by −0.03 eV at +2, −0.05 eV at +1, −0.06 eV at 0, −0.03 eV at −1, +0.04 eV at −2 and +0.01 eV at −3. HSE06 wasn't run in that cell, and its energies at those charges are given the same changes. Any other charge takes the change of the nearest one that was repeated.", "As the Fermi level rises through the gap, the defect's charge seems to go from +2 to 0, then −1, then −3. (+2/0) isn't settled, and came out 1.07 eV above the valence-band top and 4.66 eV below the conduction-band bottom. It takes more than one electron at once (negative U), and there the charge +1 lies 0.81 eV higher. (0/−1) lies 1.09 eV above the valence-band top and 4.65 eV below the conduction-band bottom. (−1/−3) lies 1.54 eV above the valence-band top and 4.20 eV below the conduction-band bottom. It takes more than one electron at once (negative U), and there the charge −2 lies 0.30 eV higher.", "Counting from the valence-band top, the study from r²SCAN's energies, in HSE06's gap of 5.71 eV on r²SCAN's structure, has (+2/0) at 0.90 eV; (0/−1) at 1.00 eV; (−1/−3) at 1.39 eV. Not all of that study's levels are settled.", "At a charge of −3, it has 7 O at 2.19 to 2.47 Å, where Hf had 7 O at 2.04 to 2.26 Å. At a charge of −1, it has 7 O at 2.07 to 2.43 Å, where Hf had 7 O at 2.04 to 2.26 Å, and one O atom has moved 0.9 Å off its site, and two O have formed a bond of 1.47 Å. At a charge of 0, with one unpaired electron and 85% of the atoms' spin on two O, it has 7 O at 2.07 to 2.41 Å, where Hf had 7 O at 2.04 to 2.26 Å, and lies 0.3 Å off the site, and one O atom has moved 1.1 Å off its site, and two O have formed a bond of 1.31 Å. At a charge of +2, with one unpaired electron and 89% of the atoms' spin on two O, it has 6 O at 2.14 to 2.23 Å, where Hf had 7 O at 2.04 to 2.26 Å (of which 1 O is now 3.27 Å away), and lies 0.4 Å off the site, and one O atom has moved 1.5 Å off its site, and two O have formed a bond of 1.30 Å.", "The defect's own relaxation in HSE06 gained 0.83 eV at +3, 0.13 eV at +2, 1.79 eV at +1, 0.33 eV at 0, 0.06 eV at −1, 0.03 eV at −2 and 0.01 eV at −3.", "The following capture's numbers are only for information, and aren't settled, since one of its two states isn't counted as stable. At a charge of −1 the defect can capture an electron from the conduction-band bottom, which frees 3.90 eV. The atoms then move, by 5.5 amu^½ Å in mass-weighted distance, and give 4.03 eV to phonons, which is more than that, so it gives off no light. Of that relaxation, 0.27 eV is the correction for the cell's size, mostly for the ions' polarisation beyond it. The motion and its forces are only those within the cell. By the forces that set off that motion, the phonons' mean energy is 37 meV, and so the Huang–Rhys factor is 109. The two states' parabolas cross 0.00 eV up, which is the classical barrier to capture without light. Any error in HSE06's gap passes into these energies. This capture is at the level (−1/−2), 1.84 eV above the valence-band top and 3.90 eV below the conduction-band bottom. That isn't among the levels above, since the state at a charge of −2 misses being stable by 0.30 eV where it comes nearest. In that state, with one unpaired electron and 80% of the atoms' spin on one O, it has 7 O at 2.19 to 2.47 Å, where Hf had 7 O at 2.04 to 2.26 Å.", "HSE06 often makes so wide a gap too narrow, by a few tenths of an eV or, in the widest, by over 2 eV, so levels may lie further from one edge or both than is given, and one just inside the true gap may be missed.", "The search can miss holes that are trapped on separate anions, and the hybrid was given a further start for them only where its notes say so, on one choice of atoms. So a state with several holes may lie lower than any here, by some tenths of an eV or more, which would move or add levels on the valence band's side.", "At a charge of +2, some of the holes are in a bond between the host's own O atoms. In HSE06 the lowest such bond that we found in the perfect crystal, calculated likewise, has its own level (+2/0) 0.65 eV above the valence-band top. The perfect crystal wasn't tried with several such bonds, which may attract each other, so a level at which a second one forms may still be the host's.", "This Na has no valence electron left to give once the defect's charge is −3, so at −1 the further holes are on the host's atoms."], "on DD-RSH-CAM": ["Our DFT code then relaxed the perfect cell and eight of the defect's structures in DD-RSH-CAM, on the same lattice. The perfect cell's atoms moved by up to 0.06 Å, which gained 0.25 eV, and the defect's structures were given the same moves beforehand. The valence-band top and the gap of 6.72 eV are DD-RSH-CAM's by our DFT code for the crystal's own cell, whose atoms were relaxed likewise, but on a k-mesh and with its symmetry kept. That widened the gap by 0.06 eV. DD-RSH-CAM's share of exact exchange falls from 100% at short range to 20% at long range, which is the inverse of the crystal's electronic permittivity, and is half way between at 0.3 Å. Where a band edge is made of d levels whose shell isn't full, DD-RSH-CAM's gap can be far too wide: by 1 to 3 eV in the monoxides from MnO to NiO (Liu et al., 2020, J. Phys.: Condens. Matter 32, 015502). In our tests it is 0.7 eV too wide in TiO₂, whose shell is empty, and in LiCoO₂, whose cobalt has no moment, it is 6.5 eV where HSE06 gives 4.2.", "The study in r²SCAN has these doubts. The closed shell at a charge of +1 came out unstable beside a stable open one, from whose structure it may not have been started. So a lower form or spin of it may have been missed, and its energy and levels aren't settled. The hybrid started only from its structures and what those became in the other hybrid, so a level beside a charge of +1 isn't settled here either.", "A charge of +3 isn't counted, since its last carriers may belong to the host, and stay near the defect only in so small a cell. But it may be a real state of the defect.", "At each structure's end our DFT code searched for a lower electronic state, with the net spin free. The atoms were held in that search, so it can miss a state that is lower only once they have moved. At a charge of +3 the state that counts is that search's, with no net spin, and lies 0.61 eV below the state with no net spin from which the search began, which is part of its gain on relaxing.", "At a charge of +3 the defect was also relaxed from the structure and spin that it has in HSE06, which gave no clearly lower state that it holds tightly.", "With r²SCAN, VASP also relaxed the states that are stable or nearly so in a larger supercell, of 192 atoms whose images lie 14.3 Å apart, and corrected them likewise. That changed their energies by −0.03 eV at +2, −0.05 eV at +1, −0.06 eV at 0, −0.03 eV at −1, +0.04 eV at −2 and +0.01 eV at −3. DD-RSH-CAM wasn't run in that cell, and its energies at those charges are given the same changes. Any other charge takes the change of the nearest one that was repeated.", "As the Fermi level rises through the gap, the defect's charge seems to go from +3 to +2, then 0, then −1, then −3. (+3/+2) isn't settled, and came out 0.16 eV above the valence-band top and 6.56 eV below the conduction-band bottom. (+2/0) isn't settled, and came out 1.77 eV above the valence-band top and 4.95 eV below the conduction-band bottom. It takes more than one electron at once (negative U), and there the charge +1 lies 0.94 eV higher. (0/−1) lies 1.79 eV above the valence-band top and 4.93 eV below the conduction-band bottom. (−1/−3) lies 2.23 eV above the valence-band top and 4.49 eV below the conduction-band bottom. It takes more than one electron at once (negative U), and there the charge −2 lies 0.14 eV higher.", "Counting from the valence-band top, the study from r²SCAN's energies, in HSE06's gap of 5.7 eV, has (+2/0) at 0.90 eV; (0/−1) at 1.00 eV; (−1/−3) at 1.39 eV. That puts (+2/0) 4.81 eV, (0/−1) 4.71 eV and (−1/−3) 4.31 eV below HSE06's conduction-band bottom. Not all of that study's levels are settled.", "At a charge of −3, it has 7 O at 2.19 to 2.51 Å, where Hf had 7 O at 2.04 to 2.29 Å. At a charge of −1, it has 7 O at 2.06 to 2.45 Å, where Hf had 7 O at 2.04 to 2.29 Å, and one O atom has moved 1.0 Å off its site, and two O have formed a bond of 1.44 Å. At a charge of 0, with one unpaired electron and 89% of the atoms' spin on two O, it has 7 O at 2.07 to 2.39 Å, where Hf had 7 O at 2.04 to 2.29 Å, and lies 0.3 Å off the site, and one O atom has moved 1.2 Å off its site, and two O have formed a bond of 1.30 Å. At a charge of +2, with one unpaired electron and 91% of the atoms' spin on two O, it has 6 O at 2.13 to 2.24 Å, where Hf had 7 O at 2.04 to 2.29 Å (of which 1 O is now 3.32 Å away), and lies 0.4 Å off the site, and one O atom has moved 1.5 Å off its site, and two O have formed a bond of 1.29 Å. At a charge of +3, it has 6 O at 2.07 to 2.21 Å, where Hf had 7 O at 2.04 to 2.29 Å (of which 1 O is now 3.47 Å away), and lies 0.6 Å off the site, and one O atom has moved 1.5 Å off its site, and two O have formed a bond of 1.18 Å.", "The defect's own relaxation in DD-RSH-CAM gained 1.82 eV at +3, 0.35 eV at +2, 2.57 eV at +1, 0.42 eV at 0, 0.10 eV at −1, 0.06 eV at −2 and 0.02 eV at −3.", "The following capture's numbers are only for information, and aren't settled, since one of its two states isn't counted as stable. At a charge of −1 the defect can capture an electron from the conduction-band bottom, which frees 4.35 eV. The atoms then move, by 5.5 amu^½ Å in mass-weighted distance, and give 4.29 eV to phonons, so the emission peaks at 0.06 eV. Of that relaxation, 0.26 eV is the correction for the cell's size, mostly for the ions' polarisation beyond it. The motion and its forces are only those within the cell. By the forces that set off that motion, the phonons' mean energy is 29 meV, and so the Huang–Rhys factor is 147. That makes the band 0.83 eV wide at half its height in the cold, and 1.17 eV at 300 K. The two states' parabolas cross 0.00 eV up, which is the classical barrier to capture without light. Any error in DD-RSH-CAM's gap passes into these energies. This capture is at the level (−1/−2), 2.37 eV above the valence-band top and 4.35 eV below the conduction-band bottom. That isn't among the levels above, since the state at a charge of −2 misses being stable by 0.14 eV where it comes nearest. In that state, with one unpaired electron and 85% of the atoms' spin on one O, it has 7 O at 2.19 to 2.51 Å, where Hf had 7 O at 2.04 to 2.29 Å.", "That near the valence-band top, and at so high a charge, (+3/+2) may not lie in the gap at all, given the error of the correction for the cell's size.", "The search can miss holes that are trapped on separate anions, and the hybrid was given a further start for them only where its notes say so, on one choice of atoms. So a state with several holes may lie lower than any here, by some tenths of an eV or more, which would move or add levels on the valence band's side.", "At a charge of +2, some of the holes are in a bond between the host's own O atoms. In DD-RSH-CAM the lowest such bond that we found in the perfect crystal, calculated likewise, has its own level (+2/0) 1.34 eV above the valence-band top. The perfect crystal wasn't tried with several such bonds, which may attract each other, so a level at which a second one forms may still be the host's.", "This Na has no valence electron left to give once the defect's charge is −3, so at −1 and +3 the further holes are on the host's atoms."]}, "run_times": ["HSE06 single point, with a search for lower states, in our DFT code, 2 runs (96 atoms): 864 to 1,632 s each on 8 vCPUs (AMD EPYC, Intel Xeon).", "HSE06 relaxation, with a search for lower states, in our DFT code, 9 runs (96 atoms): 781 to 9,028 s each on 8 vCPUs (AMD EPYC, Intel Xeon).", "HSE06 band edges of the host in our DFT code (12 atoms): 17 s on 16 vCPUs (AMD EPYC).", "HSE06 relaxation of the host's own cell in our DFT code (12 atoms): 60 s on 8 vCPUs (Intel Xeon).", "HSE06 band edges of the host in our DFT code (12 atoms): 54 s on 8 vCPUs (Intel Xeon).", "DD-RSH-CAM single point, with a search for lower states, in our DFT code, 2 runs (96 atoms): 2,853 to 3,062 s each on 8 vCPUs (Intel Xeon).", "DD-RSH-CAM relaxation, with a search for lower states, in our DFT code, 10 runs (96 atoms): 1,789 to 7,116 s each on 8 vCPUs (AMD EPYC, Intel Xeon).", "DD-RSH-CAM band edges of the host in our DFT code (12 atoms): 31 s on 16 vCPUs (AMD EPYC).", "DD-RSH-CAM relaxation of the host's own cell in our DFT code (12 atoms): 119 s on 8 vCPUs (AMD EPYC).", "DD-RSH-CAM band edges of the host in our DFT code (12 atoms): 67 s on 8 vCPUs (AMD EPYC).", "HSE06 single point of a reference in our DFT code, 2 runs (1 to 2 atoms): 18 to 61 s each on 8 vCPUs (AMD EPYC).", "r²SCAN single point, with a search for lower states, in our DFT code, 5 runs (96 atoms): 68 to 248 s each on 8 vCPUs (AMD EPYC, Intel Xeon).", "r²SCAN single point of a reference in our DFT code, 2 runs (1 to 2 atoms): 4 to 7 s each on 8 vCPUs (AMD EPYC).", "G₀W₀ of the host in our DFT code (12 atoms): 27 s on 16 vCPUs (AMD EPYC).", "G₀W₀ of a doped supercell in our DFT code, 2 runs (96 atoms): 130 to 132 s each on 16 vCPUs (AMD EPYC)."]}